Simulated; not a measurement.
{"material": "amorphous Al₅₆Nb₄₄ oxide", "family": "amorphous high-κ oxides", "design": {"base": "Al", "second": "Nb", "second_percent": 44, "third": null, "third_percent": 0, "fourth": null, "fourth_percent": 0, "nitrogen": 0}, "nominal_atomic_percent": {"Al": 19.05, "Nb": 14.97, "O": 65.99}, "method": "The learned potential PET-MAD-S 1.6 cooled 6 melts of about 100 atoms (starting temperature 3100 to 4000 K) at 67 to 87 K/ps, with its pressure corrected to DFT's, to 45% of their starting temperature, and then to 300 K in a few ps. r²SCAN+rVV10 then relaxed each glass's atoms and volume at 0 K. Springs kept the hot anions from pairing. So fast a quench leaves more disorder than a real glass has, and the composition may really crystallise or unmix. VASP then calculated the cells in r²SCAN+rVV10 at one k-point, without spin. A cell counts as relaxed if no force is over 0.15 eV/Å. A learned potential proposes how the ions follow a strain or a field, and directions in which it slides are pinned. That can leave one cell's modulus a fifth too high. The moduli are Voigt's averages, an upper bound. Neighbours are counted within 1.32 times the cation's usual distance to its three nearest anions, and their means are over the cations. The mean bond length averages each kind of bond's median. The formation energy is from the elements' crystals and molecules, whose runs had their own cutoff and k-meshes, with no correction. The electrons' responses are plain r²SCAN's. The spectrum is of independent electrons on a finer mesh, with the empty bands raised by HSE06's shift. Tauc's line is fitted where α is 30,000 to 200,000 per cm, and no gap is given where it ends well below the cells' lowest transitions. The index is at 633 nm, from ε∞ in a finite field, with that spectrum's dispersion.", "check_against_measurements": {"summary": "Against measurements on dense films and bulk glasses of oxides and oxynitrides, this method's mean error, and its root-mean-square error in a change, were: density 1% low and 5% (45 cases); Young's modulus 18% low and 21% (29 cases); index 1% high and 3% (34 cases); dielectric constant κ 3% low and 37% (76 cases); Tauc gap 13% low and 23% (31 cases, and 1 with no value). Over amorphous materials of all sorts, they were 1% high and 2% for 50 bond lengths, and 1% high and 13% for 53 coordination numbers. No formation energy or thermal conductivity was compared.", "properties": {"density": {"bar": "met", "least_change_taken_as_resolved": "12%"}, "Young's modulus": {"bar": "missed, with an error in a change of 21% (23% among films), against a bar of 11% and 64% for predicting no change", "least_change_taken_as_resolved": "26%"}, "refractive index": {"bar": "missed, with an error in a change of 4.1% among films, against a bar of 3.5% and 19% for predicting no change", "least_change_taken_as_resolved": "7%"}, "dielectric constant κ": {"bar": "missed, with an error in a change of 37% (45% among films), against a bar of 15% and 90% for predicting no change", "least_change_taken_as_resolved": "57%"}, "Tauc gap": {"bar": "missed, with an error in a change of 23%, against a bar of 9% and 39% for predicting no change", "least_change_taken_as_resolved": "26%"}, "mean bond length": {"bar": "missed, with an error in a change of 2.7% among films, against a bar of 2% and 22% for predicting no change", "least_change_taken_as_resolved": "4%"}, "mean coordination number": {"bar": "missed, with an error in a change of 13% (15% among films), against a bar of 10% and 69% for predicting no change", "least_change_taken_as_resolved": "17%"}}}, "density_g_per_cm3": {"mean": 3.985, "standard_error": 0.041, "cells": 6}, "youngs_modulus_gpa": {"mean": 111.139, "standard_error": 4.76, "cells": 6}, "refractive_index": {"mean": 1.938, "standard_error": 0.015, "cells": 4}, "static_dielectric_constant": {"mean": 13.121, "standard_error": 0.391, "cells": 4}, "tauc_gap_ev": {"mean": 4.495, "standard_error": 0.081, "cells": 4}, "mean_coordination": {"mean": 5.088, "standard_error": 0.042, "cells": 6}, "mean_bond_length_angstrom": {"mean": 1.893, "standard_error": 0.006, "cells": 6}, "formation_energy_ev_per_atom": {"mean": -3.023, "standard_error": 0.004, "cells": 6}, "reuss_lower_bound_on_youngs_modulus_gpa": 102.764, "neighbours": {"Al": {"O": {"number": 4.702, "median_distance_angstrom": 1.818}}, "Nb": {"O": {"number": 5.578, "median_distance_angstrom": 1.974}}, "O": {"Al": {"number": 1.354, "median_distance_angstrom": 1.818}, "Nb": {"number": 1.268, "median_distance_angstrom": 1.974}}}, "spectrum": {"note": "Near and below the gap it includes the defect states that so fast a quench leaves.", "photon_energy_ev": [3.5, 4.0, 4.5, 5.0, 5.5, 6.0, 6.5, 7.0, 7.5], "epsilon_2": [0.0, 0.001, 0.067, 0.483, 1.722, 2.926, 3.718, 3.893, 3.631]}, "notes_on_the_results": {"remarks": ["HSE06's highest filled and lowest empty levels at Γ, which may be a defect's, lie 4.34, 3.93, 4.36, 4.16 eV apart in the cells. It puts the six levels on each side of the gap 1.13 eV further apart, on average, than r²SCAN does.", "Tauc's line is fitted to the cells' mean r²SCAN spectrum of independent electrons, raised by that much, where α is 30,000 to 200,000 cm⁻¹. α first reaches 10,000 cm⁻¹ at 4.60 eV and 100,000 cm⁻¹ at 5.20 eV.", "The cells' own indices are 1.918, 1.915, 1.938, 1.981, and those cells' mean density is 3.962 g/cm³."]}, "run_times": ["melt and quench on the learned potential PET-MAD-S 1.6 (with VASP's single points, to correct its pressure), 6 runs (100 atoms): 3,961 to 5,962 s each on 4 vCPUs (Intel Xeon).", "r²SCAN+rVV10 relaxation in VASP, 6 runs (100 atoms): 253 to 2,005 s each on 16 vCPUs (AMD EPYC, Intel Xeon).", "r²SCAN response to a field in VASP, 4 runs (100 atoms): 1,147 to 3,046 s each on 16 vCPUs (AMD EPYC, Intel Xeon).", "r²SCAN+rVV10 force constants in VASP, 4 runs (100 atoms): 424 to 751 s each on 16 vCPUs (AMD EPYC, Intel Xeon).", "r²SCAN+rVV10 elastic constants in VASP, 6 runs (100 atoms): 616 to 2,523 s each on 16 vCPUs (AMD EPYC, Intel Xeon).", "HSE06 levels in VASP, 4 runs (100 atoms): 127 to 232 s each on 16 vCPUs (AMD EPYC, Intel Xeon).", "r²SCAN optical spectrum in VASP, 4 runs (100 atoms): 659 to 996 s each on 16 vCPUs (AMD EPYC)."]}